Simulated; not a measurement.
{"formula": "Er5Sb3", "space_group": "P6_3/mcm", "property": "shifts of the vibrations at Γ with pressure", "method": {"name": "harmonic modes at Γ, from force constants by displacements in r²SCAN+rVV10, in cells with 2% less and more volume, with the shape and atoms relaxed, in the same magnetic order", "program": "Our DFT code, with our own scripts for the modes and their slopes", "known_error": "In our only test on a metal, Sb, the slope was nearly twice the measured one, while in 14 insulators without moments, half of 62 measured slopes, all under 10 cm⁻¹ per GPa, were met within 0.4."}, "notes": ["A Grüneisen parameter is −d ln ν/d ln V, and a slope is that times the frequency over the bulk modulus, both at zero pressure and 0 K.", "In our tests, two codes' Grüneisen parameters differed by up to 0.15 for lines above 170 cm⁻¹, and mostly by up to 0.4 for those from 90 to 150, and none under 90 was compared. For a line near 90 cm⁻¹ that pressure softens fast, they were −5.9 and −4.4.", "In our tests on 20 non-magnetic metals in r²SCAN, 1.5 times the k-points along each axis changed the highest line's Grüneisen parameter by 3% or less in 18, and by 10 and 14% in the other two.", "The k-points can move a metal's low modes far: in our tests a denser mesh raised one by half in one metal, and made a large imaginary one real in another.", "Our tests of these vibrations against measurement had no crystal with a partly filled 4f shell in the core.", "The values leave out spin–orbit coupling.", "The remaining notes are on the crystal's structure and ground state.", "Er is calculated as trivalent, with its 4f electrons held in the core, so their moment and levels are left out. Its PAW file is pslibrary's, regenerated with an added f projector that was set by agreement with VASP.", "The ground state's values with spin–orbit coupling are our DFT code's without it, plus the changes that VASP finds in r²SCAN, since our DFT code can't add it with our PAW files that hold 4f electrons in the core."], "caution": "Some of these results are doubtful; see the notes after them.", "structure": {"cell": {"a": 8.823, "c": 6.177}, "sites": [["Er", "4d", "1/3", "2/3", 0], ["Er", "6g", 0.2471, 0, 0.25], ["Sb", "6g", 0.6118, 0, 0.25]], "relaxed_in": "r²SCAN+rVV10", "starting_structure": "a calculated one from the Materials Project"}, "values": {"highest_mode_slope_cm-1_per_GPa": 3.9, "highest_mode_gruneisen_parameter": 1.66, "least_gruneisen_parameter_of_modes_from_50_cm-1": 0.4, "modes": [{"frequency_cm-1": 61, "symmetry": "E1g", "allowed_in": "Raman", "gruneisen_parameter": 0.4, "slope_cm-1_per_GPa": 0.3, "kinetic_energy_and_motion": "Er 73%, Sb 27%"}, {"frequency_cm-1": 73, "symmetry": "E2u", "allowed_in": "neither Raman nor infrared", "gruneisen_parameter": 1.6, "slope_cm-1_per_GPa": 1.5, "kinetic_energy_and_motion": "Er 68%, Sb 32%"}, {"frequency_cm-1": 73, "symmetry": "E2g", "allowed_in": "Raman", "gruneisen_parameter": 1.4, "slope_cm-1_per_GPa": 1.4, "kinetic_energy_and_motion": "Er 98%"}, {"frequency_cm-1": 78, "symmetry": "E1g", "allowed_in": "Raman", "gruneisen_parameter": 1.9, "slope_cm-1_per_GPa": 1.9, "kinetic_energy_and_motion": "Er 92%"}, {"frequency_cm-1": 81, "symmetry": "E2g", "allowed_in": "Raman", "gruneisen_parameter": 1.2, "slope_cm-1_per_GPa": 1.2, "kinetic_energy_and_motion": "Er 67%, Sb 33%"}, {"frequency_cm-1": 81, "symmetry": "B1u", "allowed_in": "neither Raman nor infrared", "gruneisen_parameter": 1.6, "slope_cm-1_per_GPa": 1.6, "kinetic_energy_and_motion": "Er 78%, Sb 22%"}, {"frequency_cm-1": 83, "symmetry": "E1u", "allowed_in": "infrared", "gruneisen_parameter": 1.5, "slope_cm-1_per_GPa": 1.6, "kinetic_energy_and_motion": "Er 90%"}, {"frequency_cm-1": 84, "symmetry": "A2u", "allowed_in": "infrared", "gruneisen_parameter": 2.1, "slope_cm-1_per_GPa": 2.2, "kinetic_energy_and_motion": "Er 87%"}, {"frequency_cm-1": 88, "symmetry": "B2g", "allowed_in": "neither Raman nor infrared", "gruneisen_parameter": 2.0, "slope_cm-1_per_GPa": 2.3, "kinetic_energy_and_motion": "Er 91%"}, {"frequency_cm-1": 89, "symmetry": "B1g", "allowed_in": "neither Raman nor infrared", "gruneisen_parameter": 1.6, "slope_cm-1_per_GPa": 1.9, "kinetic_energy_and_motion": "Er 100%"}, {"frequency_cm-1": 90, "symmetry": "A2g", "allowed_in": "neither Raman nor infrared", "gruneisen_parameter": 1.5, "slope_cm-1_per_GPa": 1.8, "kinetic_energy_and_motion": "Er 60%, Sb 40%"}, {"frequency_cm-1": 93, "symmetry": "A1g", "allowed_in": "Raman", "gruneisen_parameter": 1.4, "slope_cm-1_per_GPa": 1.7, "kinetic_energy_and_motion": "Er 86%"}, {"frequency_cm-1": 101, "symmetry": "E2u", "allowed_in": "neither Raman nor infrared", "gruneisen_parameter": 2.1, "slope_cm-1_per_GPa": 2.7, "kinetic_energy_and_motion": "Er 67%, Sb 33%"}, {"frequency_cm-1": 105, "symmetry": "E1u", "allowed_in": "infrared", "gruneisen_parameter": 1.5, "slope_cm-1_per_GPa": 2.1, "kinetic_energy_and_motion": "Er 69%, Sb 31%"}, {"frequency_cm-1": 107, "symmetry": "A2u", "allowed_in": "infrared", "gruneisen_parameter": 2.4, "slope_cm-1_per_GPa": 3.3, "kinetic_energy_and_motion": "Sb 56%, Er 44%; stretches Er–Sb"}, {"frequency_cm-1": 107, "symmetry": "B2u", "allowed_in": "neither Raman nor infrared", "gruneisen_parameter": 1.6, "slope_cm-1_per_GPa": 2.2, "kinetic_energy_and_motion": "Er 67%, Sb 33%"}, {"frequency_cm-1": 111, "symmetry": "E2u", "allowed_in": "neither Raman nor infrared", "gruneisen_parameter": 2.0, "slope_cm-1_per_GPa": 3.0, "kinetic_energy_and_motion": "Er 64%, Sb 36%; stretches Er–Sb"}, {"frequency_cm-1": 112, "symmetry": "E2g", "allowed_in": "Raman", "gruneisen_parameter": 1.6, "slope_cm-1_per_GPa": 2.4, "kinetic_energy_and_motion": "Er 79%, Sb 21%"}, {"frequency_cm-1": 129, "symmetry": "B2g", "allowed_in": "neither Raman nor infrared", "gruneisen_parameter": 1.8, "slope_cm-1_per_GPa": 3.0, "kinetic_energy_and_motion": "Sb 91%; stretches Er–Sb"}, {"frequency_cm-1": 134, "symmetry": "E1g", "allowed_in": "Raman", "gruneisen_parameter": 2.0, "slope_cm-1_per_GPa": 3.6, "kinetic_energy_and_motion": "Sb 65%, Er 35%; stretches Er–Sb"}, {"frequency_cm-1": 137, "symmetry": "B1u", "allowed_in": "neither Raman nor infrared", "gruneisen_parameter": 1.4, "slope_cm-1_per_GPa": 2.4, "kinetic_energy_and_motion": "Sb 63%, Er 37%; stretches Er–Sb"}, {"frequency_cm-1": 138, "symmetry": "A1g", "allowed_in": "Raman", "gruneisen_parameter": 1.5, "slope_cm-1_per_GPa": 2.8, "kinetic_energy_and_motion": "Sb 86%; stretches Er–Sb"}, {"frequency_cm-1": 142, "symmetry": "A2g", "allowed_in": "neither Raman nor infrared", "gruneisen_parameter": 1.1, "slope_cm-1_per_GPa": 2.0, "kinetic_energy_and_motion": "Er 88%"}, {"frequency_cm-1": 151, "symmetry": "E2g", "allowed_in": "Raman", "gruneisen_parameter": 1.7, "slope_cm-1_per_GPa": 3.3, "kinetic_energy_and_motion": "Sb 88%; stretches Er–Sb"}, {"frequency_cm-1": 154, "symmetry": "E1u", "allowed_in": "infrared", "gruneisen_parameter": 1.7, "slope_cm-1_per_GPa": 3.3, "kinetic_energy_and_motion": "Sb 64%, Er 36%; stretches Er–Sb"}, {"frequency_cm-1": 158, "symmetry": "B1u", "allowed_in": "neither Raman nor infrared", "gruneisen_parameter": 1.4, "slope_cm-1_per_GPa": 2.9, "kinetic_energy_and_motion": "Er 86%"}, {"frequency_cm-1": 161, "symmetry": "E1u", "allowed_in": "infrared", "gruneisen_parameter": 1.7, "slope_cm-1_per_GPa": 3.6, "kinetic_energy_and_motion": "Sb 65%, Er 35%; stretches Er–Sb"}, {"frequency_cm-1": 164, "symmetry": "B2u", "allowed_in": "neither Raman nor infrared", "gruneisen_parameter": 1.6, "slope_cm-1_per_GPa": 3.5, "kinetic_energy_and_motion": "Sb 67%, Er 33%; stretches Er–Sb"}, {"frequency_cm-1": 168, "symmetry": "E2g", "allowed_in": "Raman", "gruneisen_parameter": 1.5, "slope_cm-1_per_GPa": 3.2, "kinetic_energy_and_motion": "Sb 57%, Er 43%; stretches Er–Sb"}, {"frequency_cm-1": 178, "symmetry": "A2g", "allowed_in": "neither Raman nor infrared", "gruneisen_parameter": 1.66, "slope_cm-1_per_GPa": 3.9, "kinetic_energy_and_motion": "Er 52%, Sb 48%; stretches Er–Sb"}], "bulk_modulus_GPa": 77, "percent_change_of_axes_for_1_percent_of_volume": {"a": 0.29, "c": 0.42}}, "ground_state": {"method": "r²SCAN+rVV10", "program": "our DFT code", "energy_above_hull_meV_per_atom": 0, "magnetic_order_without_4f_moments": "ferromagnetic", "kind_of_order_is_decided_in_this_method": false}, "notes_on_the_results": {"notes": ["If it's really a metal, free electrons largely hide the infrared lines.", "A separate calculation of its harmonic spectrum, by frozen waves, found no imaginary mode at its own wavevectors.", "The remaining notes are on the crystal's structure and ground state.", "The magnetic order is undecided, since a rougher run with opposed spins, which are slight within the atomic spheres, ended near or below parallel spins and wasn't followed up. DFT often gives a metal weak moments, outside its 4f shells, that the real one lacks, so this one's may not be real. In the real crystal, ordered 4f spins can induce such weak moments, and set their order."]}, "run_times": {"this_property": ["Our DFT code, r²SCAN+rVV10 relaxation in a fixed cell, 5 runs (16 atoms, 288 k-points, spin-polarised): from 46 s (1 step) to 97 s (3 steps) on 16 vCPUs (AMD EPYC), summing to 5.8 min.", "Our DFT code, r²SCAN+rVV10 finite-difference Γ-point phonons with their ground state, 3 runs (16 atoms, 288 k-points, spin-polarised): 19 to 26 min each on 16 vCPUs (Intel Xeon), summing to 69 min.", "Together these used 20 vCPU-hours."]}}